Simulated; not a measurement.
{"step": "cyclo[CH(SiCl2)CHCHCHCH]* → cyclo[CH(SiCl)CHCHCHCH]* + Cl*", "face": "Mo₃Si(110)", "about": "Part of a network of reactions for the thermal atomic layer deposition of Mo3Si on itself. The slab was cut from the crystal at rev-vdW-DF2's lattice (a = 4.891 Å), and is 6.7 Å thick, with its lowest 44% of atoms held and Si outermost. In rev-vdW-DF2 it had the lowest surface energy of 15 endings of 5 low-index faces that aren't polar, each in its smallest cell, at chemical potentials midway between those of the film's equilibria with its two neighbouring solids. In rev-vdW-DF2's tests of this slab with Cl, CO and an adatom, a finer k-mesh than the energies' moved an energy of adsorption by up to 0.008 eV (0.5%), a wider cell (where the site was the same) by 0.005 eV (0.3%), and more held layers by 0.05 eV (3.1%), where the percentages are of those energies' mean size.", "method": "Plane-wave PAW DFT in our DFT code. rev-vdW-DF2 made the structures and vibrations, from starts that learned potentials proposed, and r²SCAN+rVV10, optB88-vdW and RPBE are single points on those structures. optB88-vdW is close kin to rev-vdW-DF2, so their agreement shows little, and RPBE has no dispersion, so it binds large fragments too weakly. A star marks what is adsorbed. Each fragment is alone in its cell on a clean face, where a film that grows is crowded and rough. Energies are electronic, with no zero-point energy unless they say so. The slab is Mo48Si24, with its lowest 32 atoms held, in a cell of 1.35 nm² by 25 Å, with a dipole correction. Its k-mesh is 2×2 shifted for structures and 3×3 shifted for energies, which are extrapolated from a Gaussian smearing of 0.2 eV. Each energy had a search for lower electronic states. rev-vdW-DF2's also tested for a magnet, and the other methods have spin only where it found one. Wavenumbers are with the slab held still, so by the reduced mass the stretch of a bond to one of its atoms is too low, by up to about half where that atom is much the lighter. Reactants and products are each at their lowest found, and apart, from runs that aren't among those timed here. Atoms count as bonded within 1.22 times the sum of their covalent radii plus 0.1 Å, and hollows of different stacking aren't told apart.", "search": "The learned potential PET-MAD began 18 scans and 40 guesses with the bonds half made, and refined the lowest, which it also tried at 24 other places. Another learned potential climbed from 32 copies of the lowest tops. A second search began from a low pose of cyclo[CH(SiCl2)CHCHCHCH]* that DFT had relaxed, and DFT also tried pulling that apart. DFT tried 5 of the lowest paths, and a lower one may exist. Moves between sites and conformers are taken to be faster than the step. One calculator jumped between all these structures, which is the likely cause of any warning on its trajectory's energy.", "known_errors": ["Against 15 barriers of small molecules on Ru, Rh, Ir and NiAl, derived from measurements (three are those of functionals that match molecular beams, one of them RPBE), the mean absolute error was 0.41 eV (46% of the mean size) in rev-vdW-DF2, 0.50 (55%) in r²SCAN+rVV10, 0.35 (39%) in optB88-vdW and 0.16 (18%) in RPBE. On average rev-vdW-DF2 put the 7 from the gas 0.56 eV (77%) too low, the 5 splittings on the surface 0.29 eV (31%) too low and the 3 recombinations 0.28 eV (22%) too high. In rev-vdW-DF2, 29 differences between them of over 0.2 eV (0.87 on average) were 58% off, and 86% had the right sign. So rev-vdW-DF2 missed our pass mark (0.2 eV and 25%, with differences under 50% off and 85% right in sign). RPBE met it. Trends between faces are barely tested. No measured case had a halogen, a precursor or a large ligand, or was on Mo or a silicide.", "A random 162 steps were searched again on PET-MAD alone, about three times as hard and from another seed. In rev-vdW-DF2 its top was over 0.1 eV lower (about 14% of a typical barrier) in 24, and that much higher in 11. Only 10 of the lower ones were converged saddles that lead to the products, and those were at most 0.5 eV lower.", "As a test of the program alone, VASP made r²SCAN+rVV10 single points on the same structures for 1099 steps of smaller fragments without spin. Its barriers differed from our DFT code's by a mean 0.004 eV (0.6% of their mean size), and by at most 0.03."], "outcome": "The top is a saddle that was converged on DFT's forces, with a negative curvature along its mode. DFT relaxations from its two sides gave the structures before and after it. Those could stop at 0.05 eV/Å, so either may be a shelf and no true minimum.", "top_above_the_reactants_eV": {"rev-vdW-DF2": 0.49, "r²SCAN+rVV10": 0.59, "optB88-vdW": 0.52, "RPBE": 0.56, "range": "0.10 eV, 19% of their mean size (0.10 eV without RPBE)"}, "reaction_energy_eV": {"rev-vdW-DF2": 0.33, "r²SCAN+rVV10": 0.36, "optB88-vdW": 0.39, "RPBE": 0.33, "range": "0.06 eV, 17% of their mean size (0.06 eV without RPBE)", "signs": "agree"}, "rates": {"about": "By transition-state theory, at kT/h over the highest in free energy of the top and the two sides, with no tunnelling, diffusion or count of equivalent paths. Where two fragments meet, a constant is per site, and is to be multiplied by both coverages. The adsorbate's atoms vibrate harmonically on a rigid slab, with imaginary modes and those under 50 cm⁻¹ raised to that, which understates the entropy of what is loosely bound.", "°C": [200, 300, 400], "forward": {"rev-vdW-DF2_zero_point_change_to_the_top_eV": -0.02, "rev-vdW-DF2_prefactor_over_the_top_at_300_°C_per_s": "3.6e+12", "log10_rate_constant_per_s": {"rev-vdW-DF2": [7.5, 8.4, 9.0], "r²SCAN+rVV10": [6.4, 7.5, 8.3], "optB88-vdW": [7.2, 8.2, 8.8], "RPBE": [6.7, 7.8, 8.5], "range": [1.1, 0.9, 0.7], "range_without_RPBE": [1.1, 0.9, 0.7]}}, "backward": {"rev-vdW-DF2_zero_point_change_to_the_top_eV": 0.0, "rev-vdW-DF2_prefactor_over_the_top_at_300_°C_per_s": "2.3e+12", "log10_rate_constant_per_s": {"rev-vdW-DF2": [10.6, 10.9, 11.1], "r²SCAN+rVV10": [9.8, 10.3, 10.6], "optB88-vdW": [11.0, 11.2, 11.4], "RPBE": [9.9, 10.3, 10.6], "range": [1.2, 0.9, 0.8], "range_without_RPBE": [1.2, 0.9, 0.8]}}}, "in_rev-vdW-DF2": {"apart": {"cyclo[CH(SiCl2)CHCHCHCH]*": "Si to 1 Mo; C to 1 Mo (×2); C to 1 Mo and 1 Si; C to 1 Si", "Cl*": "Cl to 1 Mo and 1 Si", "cyclo[CH(SiCl)CHCHCHCH]*": "Si to 1 Mo and 1 Si; C to 1 Mo (×2); C to 1 Mo and 1 Si; C to 1 Si"}, "along_the_path": {"before": {"eV_against_the_top_on_the_structures_mesh": -0.49, "parting_Cl1–Si2_Å": 2.12, "bonded": "Si to 1 Mo; C to 1 Mo (×2); C to 1 Mo and 1 Si; C to 1 Si"}, "top": {"eV_against_the_top_on_the_structures_mesh": 0.0, "parting_Cl1–Si2_Å": 3.81, "bonded": "Cl to 1 Mo; Si to 1 Mo and 1 Si; C to 1 Mo (×2); C to 1 Mo and 1 Si; C to 1 Si"}, "after": {"eV_against_the_top_on_the_structures_mesh": -0.2, "parting_Cl1–Si2_Å": 4.37, "bonded": "Cl to 1 Mo and 1 Si; Si to 1 Mo and 1 Si; C to 1 Mo (×2); C to 1 Mo and 1 Si; C to 1 Si"}}, "at_the_top": {"bonds_to_the_slab_Å": {"Cl1–Mo(s)": [2.47], "Si2–Mo(s)": [2.4], "Si2–Si(s)": [2.88], "C6–Mo(s)": [2.2], "C8–Si(s)": [2.08], "C8–Mo(s)": [2.52], "C10–Mo(s)": [2.21], "C12–Si(s)": [1.97]}, "own_bonds_Å": {"Si2–Cl3": 2.08, "Si2–C4": 1.9, "C4–C6": 1.52, "C6–C8": 1.48, "C8–C10": 1.52, "C4–C12": 1.55, "C10–C12": 1.54}, "bader_charge_e": -1.91, "bader_charges_e": {"Cl1": -0.59, "Si2": 1.4, "Cl3": -0.73, "C4": -0.62, "C6": -0.23, "C8": -0.5, "C10": -0.24, "C12": -0.57}, "work_function_eV": {"clean": 4.7, "with_it": 4.69}, "d_band_centre_of_the_bonded_atoms_when_clean_eV": -0.28, "largest_move_of_a_slab_atom_Å": 0.23, "wavenumbers_cm-1": "31i 52 81 94 131 140 160 240 248 278 323 335 428 471 529 551 665 695 763 805 850 868 897 898 961 983 988 1021 1078 1128 1158 1195 1202 1252 2891 2905 2979 2996 3007", "structure_Å": "Cl1 0.00 0.00 1.93; Si2 3.81 -0.03 1.82; Cl3 3.06 0.94 3.49; C4 5.02 -1.35 2.45; H5 5.07 -1.45 3.55; C6 4.67 -2.67 1.77; H7 3.83 -3.23 2.20; C8 5.93 -3.41 1.56; H9 6.02 -4.31 2.20; C10 7.09 -2.43 1.62; H11 7.86 -2.70 2.36; C12 6.42 -1.06 1.84; H13 7.04 -0.36 2.41; Mo(s) 0.49 0.13 -0.49; Mo(s) 3.71 0.47 -0.52; Si(s) 6.08 -0.29 0.06; Mo(s) 4.52 -2.75 -0.42; Si(s) 6.22 -4.67 -0.08; Mo(s) 7.75 -2.37 -0.49"}}, "run_times": ["a search for a fragment's poses with the learned potential PET-MAD (85 atoms): 1,012 s on 16 vCPUs (Intel Xeon).", "a search for a step's saddles with the learned potential PET-MAD, 2 runs (85 atoms): 441 to 840 s each on 16 vCPUs (AMD EPYC).", "rev-vdW-DF2 search for a saddle and its ends in our DFT code, with the learned potential PET-MAD choosing the steps, 4 runs (85 atoms): 467 to 2,119 s each on 16 vCPUs (AMD EPYC, Intel Xeon).", "rev-vdW-DF2 relaxation of a slab in our DFT code (72 atoms): 31 s on 16 vCPUs (AMD EPYC).", "rev-vdW-DF2 single point on a slab in our DFT code, with a search for lower electronic states, 3 runs (72 to 85 atoms): 15 to 380 s each on 16 vCPUs (AMD EPYC).", "r²SCAN+rVV10 single point on a slab in our DFT code, with a search for lower electronic states, 2 runs (72 to 85 atoms): 108 to 331 s each on 16 vCPUs (AMD EPYC, Intel Xeon).", "optB88-vdW single point on a slab in our DFT code, with a search for lower electronic states, 2 runs (72 to 85 atoms): 43 to 75 s each on 16 vCPUs (AMD EPYC).", "RPBE single point on a slab in our DFT code, with a search for lower electronic states, 2 runs (72 to 85 atoms): 35 to 109 s each on 16 vCPUs (AMD EPYC, Intel Xeon).", "searches for saddles and their ends with a learned potential, and not DFT (85 atoms): 21 s on one shared H100.", "rev-vdW-DF2 force constants of an adsorbate by finite differences in our DFT code, 3 runs (85 atoms): 402 to 573 s each on 16 vCPUs (AMD EPYC)."]}